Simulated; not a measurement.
{"formula": "SnSe2", "space_group": "P-3m1", "property": "vacancy", "of": {"defect": "Sn vacancy", "ends_as": "Se on Sn's site beside a vacancy of Se", "charge": 0}, "method": {"name": "r²SCAN+rVV10 supercell, relaxed in a fixed cell", "program": "dft", "known_error": "In 25 pure metals the vacancy's energy was 0.3 eV from the measured one on average and up to 1.1 eV off, and five vacancies other than O's in compounds with a gap were 0.2 to 1.1 eV too low; no alloy or metallic compound was checked, and of magnetic compounds only two oxides, whose O vacancies were 0.3 and 0.9 eV too high."}, "notes": ["It is in a supercell of 72 atoms that repeats every 12.5 Å.", "In the compound the chemical potential of Sn is at most its element's, and wherever it is lower, the vacancy costs less by as much.", "Only the neutral defect was calculated, though in a crystal with a gap a charged one may cost less.", "The values leave out spin–orbit coupling."], "caution": "Some of these results are doubtful; see the notes after them.", "values": {"formation_energy_with_its_atom_put_in_its_element_eV": 3.04, "element_as": "grey Sn (space group Fd-3m)", "change_of_net_moment_muB": 0.0}, "structure": {"cell": {"a": 3.825, "c": 6.232}, "sites": [["Sn", "1a", 0, 0, 0], ["Se", "2d", "1/3", "2/3", 0.2529]], "relaxed_in": "r²SCAN+rVV10", "starting_structure": "a measured one from the Crystallography Open Database"}, "ground_state": {"method": "r²SCAN+rVV10", "program": "dft", "energy_above_hull_meV_per_atom": 0, "magnetic_order": "none"}, "notes_on_the_results": {"notes": ["With no atom moved, it would take 5.71 eV in a run without spin, and perhaps far less with spin.", "Relaxing moves the nearest atoms: 6 Se by between 2.15 Å inwards and 0.22 Å outwards. One Se atom moves into the empty site and leaves its own, so the defect is an antisite beside a vacancy of Se. The distances that shorten by 0.4 Å or more, to under 3.6 Å, are 2 Se–Se from 3.83 to 2.50 Å, 2 Se–Se from 3.85 to 2.86 Å and 1 Se–Se from 5.43 to 3.37 Å.", "The crystal's gap in r²SCAN+rVV10 is 0.90 eV, and the vacancy leaves 2.0 electrons in it, about 0.5 eV above the valence band.", "A learned potential (PET-OMat) gave DFT its first guess. It also pushed the atoms around this vacancy to look for other minima, and the lowest that it reached in that way led DFT to the form that counts. Such a search can miss a still lower one. Four further starting structures for DFT had a new bond or two between the vacancy's anions. Those gave no clearly lower form. Also relaxed: the same site from a starting structure with bonded anions, 1.38 eV higher (its largest move is Se's 0.86 Å, its shortest new contact is Se–Se at 2.21 Å and its highest filled level lies about 0.4 eV above the valence band); the same site from a starting structure with bonded anions, 1.56 eV higher (its largest move is Se's 1.06 Å, its shortest new contact is Se–Se at 2.32 Å and its highest filled level lies about 0.4 eV above the valence band); the same site from the undistorted crystal, 2.07 eV higher (its largest move is Se's 0.09 Å); the same site from a starting structure with bonded anions, 2.23 eV higher.", "The remaining notes are on the crystal's structure and ground state.", "At its size, the gap in r²SCAN+rVV10 is typically 20 to 40% too narrow, by our tests, and can be under half the real one."]}, "run_times": {"this_property": ["The learned potential PET-OMat, relaxations of a supercell with a vacancy (71 atoms, 1 defect position): 36 s on 16 vCPUs (Intel Xeon).", "r²SCAN+rVV10 relaxation in a fixed cell, 8 runs (2×2×2 k-mesh): from 60 s (71 atoms, 5 steps) to 4.1 min (71 atoms, 13 steps) on 16 vCPUs (AMD EPYC), summing to 18 min.", "r²SCAN+rVV10 single point, 16 runs (71 atoms): from 42 s (2×2×2 k-mesh) to 3.0 min (3×3×3 k-mesh) on 16 vCPUs (AMD EPYC), summing to 27 min.", "r²SCAN+rVV10 single point, 2 runs (3 atoms): 4 s (648 k-points) and 9 s (192 k-points) on 4 vCPUs (Intel Xeon).", "Together these used 12 vCPU-hours.", "Its runs, timed or not, include those on the perfect crystal, but not any shared ones behind its element's energy."]}}